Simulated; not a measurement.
{"formula": "Hf3Zr3In2", "space_group": "Pmmm", "property": "surface energy and work function", "of": {"face": "(0 0 1)", "terminations": ["2 Hf, with ZrIn at 2.21 Å beneath it as cut", "ZrIn, with HfZr at 2.24 Å beneath it as cut"]}, "method": {"name": "r²SCAN on a slab", "program": "dft", "known_error": "In our r²SCAN tests, work functions were 0.2 eV too low on average and up to 0.7 (37 faces of 16 crystals), and five elements' mean surface energies within 21% of measurement; compounds' are untested."}, "notes": ["The surface stress is rough: in our test on one face of a metal, it went from 0.8 to 1.9 N/m with the mesh and the thickness.", "The cut breaks 20.3 Hf–In (3.13 to 3.14 Å) and 20.3 Hf–Zr (3.13 Å) bonds per nm², for the two new faces together.", "The slab's two sides differ, so its energy and stress are their means, and any pair of numbers is in the order of the terminations.", "The slab is bare and stoichiometric. A learned potential (PET-OMat) chose its cut and starting positions, from which r²SCAN relaxed it, with its middle held. A reconstruction may have been missed, and no other thickness was tried.", "The values leave out spin–orbit coupling."], "values": {"mean_surface_energy_J_per_m2": 1.81, "work_function_eV": [4.0, 3.69], "mean_tensile_surface_stress_averaged_over_directions_N_per_m": 2.1, "outer_atoms_move_out_from_slab_middle_A": [{"Hf": -0.04}, {"In": -0.01, "Zr": -0.07}]}, "structure": {"cell": {"a": 4.43, "b": 4.442, "c": 8.904}, "sites": [["Hf", "1a", 0, 0, 0], ["Hf", "1c", 0, 0, 0.5], ["Hf", "1f", 0.5, 0.5, 0], ["Zr", "1h", 0.5, 0.5, 0.5], ["Zr", "2s", 0.5, 0, 0.2484], ["In", "2r", 0, 0.5, 0.249]], "relaxed_in": "r²SCAN", "starting_structure": "a calculated one from the Alexandria database", "slab": {"atoms": 16, "thickness_A": 17.8, "surface_cell": {"a": 4.43, "b": 4.44, "gamma": 90.0}}}, "ground_state": {"method": "r²SCAN", "program": "dft", "energy_above_hull_meV_per_atom": 6, "magnetic_order": "none"}, "notes_on_the_results": {"notes": ["Another cut of this face gives 1.74 J/m², as the mean of its two sides."]}, "run_times": {"this_property": ["The learned potential PET-OMat, first guess at the structure, which DFT may not use (8 atoms): 11 s on 4 vCPUs (Intel Xeon).", "The learned potential PET-OMat, screening and relaxations of candidate slabs, 4 runs (at most 112 atoms): from 20 s (1 face) to 2.0 min (12 faces) on 16 vCPUs (AMD EPYC), summing to 3.2 min.", "r²SCAN relaxation in a fixed cell, 4 runs (cell with vacuum, 4 steps): from 35 s (24 atoms, 45 k-points) to 52 s (16 atoms, 81 k-points) on 16 vCPUs, summing to 2.7 min.", "r²SCAN single point, 7 runs: from 13 s (8 atoms, 1,365 k-points) to 83 s (24 atoms, 91 k-points, cell with vacuum) on 16 vCPUs, summing to 4.6 min.", "Together these used 2.8 vCPU-hours.", "These runs were for 4 cuts of its faces together."]}}